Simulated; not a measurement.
{"material": "amorphous Hf₆₄Si₃₆ oxide", "nominal_atomic_percent": {"Hf": 21.33, "O": 66.67, "Si": 12.0}, "how_its_cells_were_made": "The learned potential PET-MAD-S 1.6 cooled 6 melts of about 100 atoms (starting temperature 4100 to 4500 K) at 89 to 99 K/ps, with its pressure corrected to DFT's, to 45% of their starting temperature, and then to 300 K in a few ps. VASP, in r²SCAN+rVV10 without spin, then relaxed each glass's atoms and volume at 0 K. Springs kept the hot anions from pairing. So fast a quench leaves more disorder than a real glass has, and the composition may really crystallise or unmix.", "cells": 6, "density": {"method": "The volume that VASP's r²SCAN+rVV10 gave after the learned potential's quench.", "known_error": "It was 4% from the measured density (root mean square) in 45 oxide glasses and dense films.", "g_per_cm3": 6.79}, "thermal_conductivity": {"method": "Calculated by the harmonic theory of Allen and Feldman, in r²SCAN+rVV10 without spin, by our plane-wave PAW DFT code. That relaxed each cell's atoms again at its volume, to 0.003 eV/Å, and found its force constants by perturbation theory, at 500 eV and Γ. They were interpolated to 4×4×4 wavevectors, with the long-ranged forces of the Born charges. A mode's diffusivity sums its couplings to the others by the heat flux, and we gave that sum's delta function a Gaussian's standard deviation of 1.2 to 1.3 meV, which is four spacings of the lower half of the modes. The modes have Bose–Einstein statistics, and the structure is frozen at every temperature. Anharmonicity, the long free paths of sound waves, any electrons' heat and a film's interfaces are left out.", "known_error": "It usually reads low, and it failed its check on films. For about 55 bulk oxide glasses at room temperature, it gave a median 0.8 of the measured value, and 0.65 to 1.1 for eight in ten. About a quarter of those were measured as diffusivities, which we multiplied by our own heat capacities. For 19 oxide and nitride films the median was 0.8 too, but that range was 0.5 to 1.6, and it predicted the changes between one laboratory's films no better than assuming none. In–Zn and In–Ga–Zn oxides read 0.45 to 0.75, and no oxide of Hf or Zr could be checked. Other temperatures are nearly unchecked, and the cold values can be much lower still, as Si₃N₄'s was at 100 K.", "numerical_tests": "In tests on three to fourteen oxide cells each, other k-points, a higher cutoff or HSE06 moved the value at 300 K by under 2%. Twice the atoms moved Al₂O₃'s by 2%, and SiO₂'s by −1 ± 8%. VASP's force constants, with our own sum, agreed within 3% in two cells.", "cautions": ["Some of these results are doubtful; see the notes after them."], "at_300_k_w_per_m_k": 0.674, "its_standard_error_over_the_cells": 0.01, "by_cell_at_300_k_w_per_m_k": {"1": 0.626, "2": 0.678, "3": 0.651, "4": 0.72, "5": 0.7, "6": 0.671}, "thermal_diffusivity_at_300_k_mm2_per_s": 0.298, "by_temperature_w_per_m_k": {"100 K": 0.344, "150 K": 0.466, "200 K": 0.557, "250 K": 0.624, "300 K": 0.674, "400 K": 0.741, "500 K": 0.78, "600 K": 0.805}, "notes_on_the_results": {"cautions": ["In cell 5, some interpolated modes away from Γ are imaginary, and are left out."]}}, "minimum_thermal_conductivity": {"method": "Cahill and Pohl's formula, for comparison, with the speeds of sound from Voigt's averages of VASP's r²SCAN+rVV10 elastic constants. For those a learned potential proposed how the ions follow a strain.", "known_error": "For about 75 oxides and nitrides, the value at 300 K was a median 1.0 times the measured one, and 0.7 to 1.6 for eight in ten. Such cells' Young's moduli average about a fifth under the measured ones, so the speeds are probably a tenth low.", "longitudinal_and_transverse_speeds_km_per_s": [4.48, 2.55], "at_300_k_w_per_m_k": 0.9, "at_high_temperature_w_per_m_k": 0.98}, "thermodynamics": {"method": "Our harmonic sums over the same r²SCAN+rVV10 modes of our DFT code, at constant volume.", "known_error": "They weren't checked against measurements. They leave out anharmonicity, expansion, the glass transition and the configurational entropy.", "heat_capacity_j_per_g_k": {"100 K": 0.136, "150 K": 0.204, "200 K": 0.258, "250 K": 0.3, "300 K": 0.333, "400 K": 0.379, "500 K": 0.408, "600 K": 0.426}, "vibrational_entropy_at_300_k_j_per_k_and_mole_of_atoms": 18.2, "zero_point_energy_mev_per_atom": 80.7}, "vibrations": {"method": "Our sums over the same harmonic r²SCAN+rVV10 modes and Allen–Feldman diffusivities of our DFT code, with the cells pooled. A participation ratio is 1 where all atoms share a mode's energy equally.", "known_error": "They weren't checked against measurements. In four cells of various glasses, VASP's wavenumbers agreed within about 5 cm⁻¹ (root mean square). So small a cell describes the lowest band poorly, and overstates a localised mode's participation ratio.", "columns": ["per cent of the modes", "their mean diffusivity in mm²/s", "per cent of the conductivity at 300 K", "their mean participation ratio at Γ", "per cent of the infrared intensity at Γ, by the Born charges of every cell"], "by_wavenumber_per_cm": {"0 to 100": [9.1, 0.525, 22.8, 0.2, 0.7], "100 to 200": [16.6, 0.34, 26.1, 0.3, 3.6], "200 to 300": [13.9, 0.258, 15.4, 0.37, 8.9], "300 to 400": [12.9, 0.253, 12.5, 0.34, 14.2], "400 to 500": [11.9, 0.243, 9.6, 0.31, 15.1], "500 to 600": [10.5, 0.232, 6.8, 0.27, 11.2], "600 to 700": [6.5, 0.232, 3.5, 0.22, 7.2], "700 to 800": [4.3, 0.148, 1.2, 0.14, 5.5], "800 to 900": [4.0, 0.119, 0.6, 0.1, 9.6], "900 to 1000": [4.9, 0.138, 0.7, 0.11, 9.9], "1000 to 1100": [4.3, 0.187, 0.7, 0.11, 10.9], "1100 to 1200": [1.2, 0.171, 0.1, 0.04, 3.4]}}, "dielectric_response": {"method": "Perturbation theory in r²SCAN+rVV10 by our DFT code, on a shifted 2×2×2 mesh, with the ions' part from the harmonic modes at Γ. One soft mode can dominate that part in a cell, so these are medians over every cell.", "known_error": "These weren't themselves checked against measurements. In 356 oxide cells both constants were a median 2% above those of a method in VASP, whose static constant erred by about 25% against measured oxides. That one was 1.6 to 1.8 times too high for five of nine films with much La or Zr, and only 0.4 to 0.6 of the four highest measured constants, those of Nb₂O₅, SrTa₂O₆, LaLuO₃ and a bismuth borate.", "electronic_dielectric_constant": 3.53, "static_dielectric_constant": 13.0, "mean_born_charges_e": {"Hf": 4.78, "O": -2.16, "Si": 3.55}}, "run_times": ["r²SCAN+rVV10 relaxation, perturbation theory with a field and Allen–Feldman sums in our DFT code, 6 runs (99 to 102 atoms): 616 to 849 s each on 16 vCPUs (AMD EPYC)."]}